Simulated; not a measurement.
{"formula": "Ti12IrIn3", "space_group": "P4/mmm", "property": "magnetic moments under pressure", "method": {"name": "r²SCAN, from cells of slightly less and more volume with the shape and atoms relaxed, at 0 K", "program": "dft", "known_error": "In our tests of r²SCAN on three strongly magnetic metals, the net moment's fall with pressure was within 12% of the measured one in two of them, but three times too small in YFe₂, and in 29 crystals whose d ln m/d ln V was 1 or more, another meta-GGA found no magnetic order in half, and typically differed by a factor of two in the rest."}, "notes": ["The values leave out spin–orbit coupling.", "The remaining notes are on the crystal's structure and ground state.", "r²SCAN can give a metal moments that are too large, or that the real one lacks, and can choose the wrong order."], "caution": "The crystal's structure or ground state is in some doubt; see the notes after the results.", "structure": {"cell": {"a": 4.321, "c": 15.362}, "sites": [["Ti", "1a", 0, 0, 0], ["Ti", "1b", 0, 0, 0.5], ["Ti", "2g", 0, 0, 0.2344], ["Ti", "4i", 0, 0.5, 0.1069], ["Ti", "4i", 0, 0.5, 0.3679], ["Ir", "1c", 0.5, 0.5, 0], ["In", "1d", 0.5, 0.5, 0.5], ["In", "2h", 0.5, 0.5, 0.2391]], "relaxed_in": "r²SCAN", "starting_structure": "a calculated one from the Alexandria database"}, "values": {"log_moment_slope_with_log_volume": 1.01, "hydrostatic_bulk_modulus_GPa": 111}, "ground_state": {"method": "r²SCAN", "program": "dft", "energy_above_hull_meV_per_atom": 34, "magnetic_order": "ferromagnetic", "kind_of_order_is_decided_in_this_method": false}, "notes_on_the_results": {"notes": ["With 2% less and more volume (steps of 0.02 in ln V), and the shape and atoms relaxed, in the same magnetic order, the pressure changes by +2.31 and −2.13 GPa, which is a bulk modulus of 111 GPa. Each 1% of volume changes a by 0.22% and c by 0.56%.", "The integral of the spin density's size, which is 0.95 μB per atom, changes by −2.03% when squeezed and by +2.00% when stretched, so d ln m/d ln V is 1.01. The net moment changes by −0.246 and +0.244 μB per formula unit.", "The remaining notes are on the crystal's structure and ground state.", "The magnetic order is undecided, since the lowest states are too close to rank with confidence."]}, "run_times": {"this_property": ["r²SCAN relaxation in a fixed cell, 5 runs (16 atoms, 324 k-points, spin-polarised): from 37 s (1 step) to 91 s (4 steps) on 16 vCPUs (Intel Xeon), summing to 5.3 min."]}}